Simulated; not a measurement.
{"title": "On bare bixbyite In₂O₃(111), AlCl₃ converts the oxide: one In atom leaves with Cl ligands, and the rest of the reagent stays", "sort": "conversion", "process": "A model of a step in thermal atomic layer etching. Materials and reagents are varied systematically, so this pair needn't be a known or workable etch.", "surface": "bare bixbyite In₂O₃(111). The reacting atom is one of the top In atoms, chosen for its low coordination. It starts with 5 O as neighbours.", "notation": "Each energy is that of its equation's right side less the left, so it's negative where energy is released. What isn't in square brackets is a gas.", "series": [{"series": "On oxides, AlCl₃ converts the oxide: a metal atom leaves with Cl ligands, and the rest of the reagent stays", "what_changes": "the surface", "here": "bare bixbyite In₂O₃(111)"}, {"series": "On the (111) face of a bixbyite oxide, AlCl₃ converts the oxide: a metal atom leaves with Cl ligands, and the rest of the reagent stays", "what_changes": "the compound", "here": "In₂O₃"}, {"series": "On bare bixbyite In₂O₃(111), a reagent converts the oxide: one In atom leaves with Cl ligands, and the rest of the reagent stays", "what_changes": "the reagent", "here": "AlCl₃"}, {"series": "On bare bixbyite In₂O₃(111), MCl₃ converts the oxide: one In atom leaves with Cl ligands, and the rest of the reagent stays", "what_changes": "the central atom M", "here": "Al"}], "method": {"slab": "The slab was cut from the bulk crystal, with 3 trilayers, of which the lowest is held. Its back is bare and relaxed. For this record DFT relaxed all but the 40 held atoms of the slab's 120 (In₄₈O₇₂), in a periodic cell of 14.32 by 14.32 Å at 120° (1.78 nm²) that is 27.5 Å high.", "dft": "Plane-wave PAW DFT in our DFT code, with a cutoff of 570 eV (around which the plane waves fade out), the Γ point alone, Gaussian smearing of 0.02 eV and a dipole correction. Each gas is one molecule in a box, at the same cutoff. Structures were converged on r²SCAN+rVV10's own forces, to 0.03 eV/Å unless a doubt says otherwise, by our optimiser, in which a learned potential only chooses the next point. Each energy is then a single point with a search for lower electronic states, magnetic ones included. The values in HSE06-D3(BJ), rev-vdW-DF2, RPBE and ωB97M-V are such single points on r²SCAN+rVV10's structures, and not those methods' own minima or saddles. RPBE has no dispersion term, so can put a state that dispersion binds, as it does a large adsorbed molecule, far too high.", "search": "Each changed surface was searched with the potential PET-MAD-S 1.6, learned from r²SCAN without spin, with D3(BJ) added, in 432 relaxations from random starts, short hot dynamics, ligands placed anew and hops of anions. Only forms in which every ligand is whole and bonded to some metal atom or the new centre, and no other metal atom has moved by over 1.6 Å, were counted. Those counts include a deeper search, from new starts and with more moves of anions, for the surface with 1 Al in place of its In atom. Molecules' shapes and spins were searched with the learned potential OrbMol-v2. DFT relaxed the lowest one or few of each, and its own lowest is given. A lower form may exist."}, "known_errors": ["This sort of step hasn't been checked against measurements on surfaces.", "A search with twice the effort and another seed led DFT to a form of one of the changed surfaces over 0.1 eV lower in 11 of 46 repeated cases (by up to 1.33 eV). Those repeats were made without any deeper search. On halides, slabs with 1.5 to 2.1 times the atoms changed 12 cases' energies by 0.076 eV on average (2.1% of their mean size), and by at most 0.22. VASP, on the same structures and where it found the same total moments, changed 26 cases' energies by 0.035 eV on average (1.3% of their mean size), and by at most 0.18. A finer k-mesh changed 24 cases' energies by 0.007 eV on average (0.2% of their mean size), and by at most 0.08.", "With two or more ligands on the atom, one search alone can miss a far lower form. ", "Molecules and crystals passed our check of the changes between like cases, against measured or tabulated enthalpies, which include the vibrations that these energies lack. r²SCAN+rVV10's mean errors, with their shares of the enthalpies' mean size, were 0.17 eV (5%) for 19 sublimations of halides, 0.10 eV (9%) for 13 gaseous dimers and adducts, 0.31 eV (33%) for 9 gas reactions that each exchange two to four F for Cl (half of it from InF₃ alone) and 0.33 eV (35%) for 4 reactions that form gaseous acetylacetonates. In the first two groups its values mostly lie above the enthalpies. On r²SCAN+rVV10's structures the four shares were 4, 8, 50 and 52% in HSE06-D3(BJ); 11, 10, 39 and 46% in rev-vdW-DF2; 43, 42, 41 and 53% in RPBE; 4, 5, 35 and 24% in ωB97M-V.", "Energies are electronic ones, extrapolated to no smearing, with no zero-point, thermal or entropy terms and no spin–orbit coupling. They hold for this slab and coverage, and the slab's size wasn't varied for this case.", "These are differences between minima. No barrier was calculated, nor any decomposition of the ligands, and each gas is the one written molecule, though some would condense or form larger ones.", "A conversion counts from the free reagent and the bare surface, so it includes the binding of all that stays. The merely adsorbed reagent may lie far lower, so a negative value doesn't show that the oxide is etched."], "values": [{"quantity": "energy of the conversion", "definition": "[the starting surface] + AlCl₃ → [the surface with 1 Al in place of its In atom] + InCl₃", "eV": {"r²SCAN+rVV10": -0.76, "HSE06-D3(BJ)": -0.83, "rev-vdW-DF2": -0.99, "RPBE": -1.1, "ωB97M-V": -0.85}, "agreement": "The 4 methods with dispersion agree on the sign, and span 0.23 eV, or 30% of r²SCAN+rVV10's value. RPBE, without dispersion, has the same sign as r²SCAN+rVV10."}], "states": {"about": "All of these are r²SCAN+rVV10's, unless a key names another method. An atom's number is its place in the cell, and a bonded neighbour is any atom within about 1.3 times the sum of the covalent radii. A slab's gap and edges are those of the whole thin slab at its k-points, surface states and underside included, so they aren't the material's own. Where a molecule has no bound empty level, its LUMO is a state of its box. The dipole is the whole cell's, and is positive where its positive end is on top. Numbers differ from state to state. Positions are those of the reacting atom, its ligands and their bonded neighbours, or of the atoms around a vacancy, with the vacuum along +z.", "each": [{"state": "the starting surface", "formula": "In₄₈O₇₂", "bonded_neighbours_Å": {"In107": "O116 2.10, O78 2.13, O109 2.13, O110 2.15, O89 2.30"}, "bonds_that_tie_it_to_the_surface_Å": {"In107": [2.1, 2.13, 2.13, 2.15, 2.3]}, "bader_charges_e": {"In107": 1.91}, "gap_eV": {"r²SCAN+rVV10": 1.42, "HSE06-D3(BJ)": 2.39}, "band_edges_from_the_vacuum_eV": {"r²SCAN+rVV10": {"highest_filled": -6.51, "lowest_empty": -5.09}, "HSE06-D3(BJ)": {"highest_filled": -7.19, "lowest_empty": -4.8}}, "dipole_e_Å": 0.0, "positions_Å": "O78 5.51 3.12 10.99; O89 3.23 4.23 12.35; In107 5.17 3.21 13.09; O109 6.97 2.15 13.48; O110 5.53 5.29 13.48; O116 3.66 1.83 13.58"}, {"state": "AlCl₃", "formula": "AlCl₃", "bonded_neighbours_Å": {"Al1": "Cl3 2.07, Cl2 2.07, Cl4 2.07"}, "bader_charges_e": {"Al1": 2.44, "Cl4": -0.81}}, {"state": "the surface with 1 Al in place of its In atom", "formula": "AlIn₄₇O₇₂", "bonded_neighbours_Å": {"Al120": "O78 1.84, O115 1.85, O108 1.89, O109 1.91, O89 2.22"}, "bonds_that_tie_it_to_the_surface_Å": {"Al120": [1.84, 1.85, 1.89, 1.91, 2.22]}, "bader_charges_e": {"Al120": 2.57}, "gap_eV": {"r²SCAN+rVV10": 1.41, "HSE06-D3(BJ)": 2.39}, "band_edges_from_the_vacuum_eV": {"r²SCAN+rVV10": {"highest_filled": -6.45, "lowest_empty": -5.03}, "HSE06-D3(BJ)": {"highest_filled": -7.12, "lowest_empty": -4.73}}, "dipole_e_Å": 0.04, "positions_Å": "O78 5.48 3.14 11.03; O89 3.28 4.21 12.30; O108 6.79 2.30 13.29; O109 5.55 5.02 13.31; O115 3.91 1.94 13.30; Al120 5.19 3.20 12.84"}, {"state": "InCl₃", "formula": "InCl₃", "bonded_neighbours_Å": {"In1": "Cl2 2.30, Cl3 2.30, Cl4 2.30"}, "bader_charges_e": {"In1": 1.62, "Cl2": -0.54, "Cl3": -0.54, "Cl4": -0.54}, "homo_lumo_gap_eV": {"r²SCAN+rVV10": 4.79, "HSE06-D3(BJ)": 5.73}, "positions_Å": "In1 7.91 8.01 7.95; Cl2 7.73 6.33 9.51; Cl3 6.33 9.67 7.86; Cl4 9.68 8.03 6.49"}]}, "run_times": ["r²SCAN+rVV10 relaxation in our DFT code, with the learned potential PET-MAD choosing the steps, 2 runs (120 atoms): 39 to 43 s each on 16 vCPUs (AMD EPYC).", "r²SCAN+rVV10 single point in our DFT code, with a search for lower electronic states, 2 runs (120 atoms): 70 to 78 s each on 16 vCPUs (AMD EPYC).", "search for low forms with the learned potential PET-MAD and D3(BJ), 3 runs (120 to 122 atoms): 1,758 to 3,387 s each on 16 vCPUs (AMD EPYC).", "search for low forms with the learned potential PET-MAD and D3(BJ), 2 runs (120 to 122 atoms): 1,525 to 2,192 s each on 32 vCPUs (AMD EPYC).", "rev-vdW-DF2 single point in our DFT code, with a search for lower electronic states, 2 runs (120 atoms): 56 to 71 s each on 16 vCPUs (AMD EPYC).", "RPBE single point in our DFT code, with a search for lower electronic states, 2 runs (120 atoms): 35 to 46 s each on 16 vCPUs (AMD EPYC).", "HSE06-D3(BJ) single point in our DFT code, with a search for lower electronic states (120 atoms): 15 s on one H100.", "ωB97M-V single point in our DFT code, with a search for lower electronic states, 2 runs (120 atoms): 31 to 36 s each on one H200.", "search for a molecule's low forms with the learned potential OrbMol-v2, 2 runs (4 atoms): 10 to 12 s each on 8 vCPUs (AMD EPYC).", "r²SCAN+rVV10 relaxation of a molecule in our DFT code, with the learned potential OrbMol-v2 choosing the steps, 2 runs (4 atoms): 15 to 16 s each on 16 vCPUs (AMD EPYC).", "r²SCAN+rVV10 single point of a molecule in our DFT code, with a search for lower electronic states, 2 runs (4 atoms): 28 to 30 s each on 8 vCPUs (AMD EPYC).", "rev-vdW-DF2 single point of a molecule in our DFT code, with a search for lower electronic states, 2 runs (4 atoms): 21 to 22 s each on 8 vCPUs (AMD EPYC).", "RPBE single point of a molecule in our DFT code, with a search for lower electronic states, 2 runs (4 atoms): 10 s each on 8 vCPUs (AMD EPYC).", "HSE06-D3(BJ) single point of a molecule in our DFT code, with a search for lower electronic states, 2 runs (4 atoms): 23 to 27 s each on 8 vCPUs (AMD EPYC).", "ωB97M-V single point of a molecule in our DFT code, with a search for lower electronic states, 2 runs (4 atoms): 54 to 55 s each on 8 vCPUs (AMD EPYC).", "HSE06-D3(BJ) single point in our DFT code, with a search for lower electronic states (120 atoms): 16 s on one H200."]}